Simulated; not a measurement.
{"formula": "Sr3B6O11F2", "space_group": "P2_1", "property": "infrared spectrum", "method": {"name": "r²SCAN, from the harmonic vibrations at Γ and the Born charges", "program": "dft", "known_error": "In our tests of r²SCAN on 200 measured infrared and Raman lines of 41 crystals, half of the frequencies were within 1.6% and nine in ten within 7%, soft ones worst, but no intensity was compared with a measurement."}, "notes": ["By symmetry, the optical modes are 65A + 64B, seen in both Raman and infrared spectra.", "Only a few kinds of bond are examined in naming a mode's motion, so it may also stretch others.", "The lines are at their harmonic, transverse frequencies. Stability away from Γ wasn't calculated. Intensities are areas, averaged over directions and for a mole of the formula as it's written. A relative one has the largest as 100. Brackets give the direction of the field that is absorbed. Only the main shares of the kinetic energy are given.", "The remaining notes are on the crystal's structure and ground state.", "The gap in r²SCAN is typically 20 to 30% too narrow, by our tests."], "structure": {"cell": {"a": 6.386, "b": 8.251, "c": 9.391, "beta": 101.55}, "sites": [["Sr", "2a", 0.0192, 0, 0.2369], ["Sr", "2a", 0.4354, 0.6391, 0.4683], ["Sr", "2a", 0.4536, 0.1555, 0.9474], ["B", "2a", 0.0094, 0.3154, 0.4439], ["B", "2a", 0.0698, 0.6382, 0.1436], ["B", "2a", 0.1044, 0.8607, 0.9369], ["B", "2a", 0.1078, 0.0988, 0.6272], ["B", "2a", 0.27, 0.3782, 0.2101], ["B", "2a", 0.3289, 0.8543, 0.7334], ["O", "2a", 0.0135, 0.1935, 0.7277], ["O", "2a", 0.0518, 0.4772, 0.4487], ["O", "2a", 0.0779, 0.0367, 0.9571], ["O", "2a", 0.0881, 0.292, 0.1628], ["O", "2a", 0.136, 0.7843, 0.079], ["O", "2a", 0.1622, 0.2111, 0.5148], ["O", "2a", 0.1809, 0.7518, 0.6281], ["O", "2a", 0.2726, 0.5435, 0.2003], ["O", "2a", 0.2959, 0.8265, 0.8785], ["O", "2a", 0.3075, 0.0237, 0.692], ["O", "2a", 0.4518, 0.295, 0.2727], ["F", "2a", 0.3357, 0.4404, 0.9021], ["F", "2a", 0.3722, 0.9209, 0.3884]], "relaxed_in": "r²SCAN", "starting_structure": "a measured one from the Crystallography Open Database"}, "values": {"infrared_active_lines": 129, "strongest_line_cm-1": 932, "its_intensity_km_per_mol": 1879, "total_intensity_km_per_mol": 17090, "highest_polar_longitudinal_frequency_cm-1": 1446, "lines": [{"frequency_cm-1": 58, "symmetry": "A (∥ b)", "relative_intensity": 0, "raman_active": true, "kinetic_energy": "Sr 82%"}, {"frequency_cm-1": 84, "symmetry": "A (∥ b)", "relative_intensity": 0, "raman_active": true, "kinetic_energy": "Sr 60%, O 28%"}, {"frequency_cm-1": 95, "symmetry": "B (⊥ b)", "relative_intensity": 0, "raman_active": true, "kinetic_energy": "Sr 73%"}, {"frequency_cm-1": 97, "symmetry": "A (∥ b)", "relative_intensity": 0, "raman_active": true, "kinetic_energy": "Sr 74%, F 21%"}, {"frequency_cm-1": 103, "symmetry": "B (⊥ b)", "relative_intensity": 2, "raman_active": true, "kinetic_energy": "Sr 70%, O 16%"}, {"frequency_cm-1": 105, "symmetry": "A (∥ b)", "relative_intensity": 1, "raman_active": true, "kinetic_energy": "Sr 67%, O 20%"}, {"frequency_cm-1": 105, "symmetry": "B (⊥ b)", "relative_intensity": 2, "raman_active": true, "kinetic_energy": "Sr 83%"}, {"frequency_cm-1": 108, "symmetry": "A (∥ b)", "relative_intensity": 0, "raman_active": true, "kinetic_energy": "Sr 90%"}, {"frequency_cm-1": 114, "symmetry": "A (∥ b)", "relative_intensity": 0, "raman_active": true, "kinetic_energy": "Sr 71%, O 18%"}, {"frequency_cm-1": 115, "symmetry": "B (⊥ b)", "relative_intensity": 0, "raman_active": true, "kinetic_energy": "Sr 62%, F 27%"}, {"frequency_cm-1": 122, "symmetry": "B (⊥ b)", "relative_intensity": 4, "raman_active": true, "kinetic_energy": "Sr 51%, O 28%, F 16%"}, {"frequency_cm-1": 122, "symmetry": "A (∥ b)", "relative_intensity": 1, "raman_active": true, "kinetic_energy": "Sr 52%, F 22%, O 21%"}, {"frequency_cm-1": 124, "symmetry": "A (∥ b)", "relative_intensity": 0, "raman_active": true, "kinetic_energy": "Sr 83%"}, {"frequency_cm-1": 131, "symmetry": "B (⊥ b)", "relative_intensity": 0, "raman_active": true, "kinetic_energy": "Sr 83%"}, {"frequency_cm-1": 136, "symmetry": "A (∥ b)", "relative_intensity": 0, "raman_active": true, "kinetic_energy": "F 42%, Sr 38%, O 17%"}, {"frequency_cm-1": 138, "symmetry": "B (⊥ b)", "relative_intensity": 9, "raman_active": true, "kinetic_energy": "F 46%, Sr 40%"}, {"frequency_cm-1": 141, "symmetry": "A (∥ b)", "relative_intensity": 2, "raman_active": true, "kinetic_energy": "O 40%, Sr 36%, F 16%"}, {"frequency_cm-1": 146, "symmetry": "B (⊥ b)", "relative_intensity": 12, "raman_active": true, "kinetic_energy": "Sr 50%, O 23%, F 21%"}, {"frequency_cm-1": 149, "symmetry": "A (∥ b)", "relative_intensity": 0, "raman_active": true, "kinetic_energy": "Sr 69%, O 23%"}, {"frequency_cm-1": 154, "symmetry": "A (∥ b)", "relative_intensity": 1, "raman_active": true, "kinetic_energy": "F 42%, O 36%, Sr 17%"}, {"frequency_cm-1": 167, "symmetry": "B (⊥ b)", "relative_intensity": 2, "raman_active": true, "kinetic_energy": "Sr 45%, O 36%"}, {"frequency_cm-1": 169, "symmetry": "B (⊥ b)", "relative_intensity": 0, "raman_active": true, "kinetic_energy": "Sr 84%"}, {"frequency_cm-1": 177, "symmetry": "A (∥ b)", "relative_intensity": 1, "raman_active": true, "kinetic_energy": "F 44%, O 34%, Sr 18%"}, {"frequency_cm-1": 181, "symmetry": "B (⊥ b)", "relative_intensity": 4, "raman_active": true, "kinetic_energy": "Sr 46%, F 41%"}, {"frequency_cm-1": 187, "symmetry": "B (⊥ b)", "relative_intensity": 0, "raman_active": true, "kinetic_energy": "O 46%, Sr 36%"}, {"frequency_cm-1": 190, "symmetry": "A (∥ b)", "relative_intensity": 5, "raman_active": true, "kinetic_energy": "O 53%, Sr 30%"}, {"frequency_cm-1": 193, "symmetry": "B (⊥ b)", "relative_intensity": 0, "raman_active": true, "kinetic_energy": "O 81%"}, {"frequency_cm-1": 214, "symmetry": "A (∥ b)", "relative_intensity": 2, "raman_active": true, "kinetic_energy": "O 80%"}, {"frequency_cm-1": 219, "symmetry": "A (∥ b)", "relative_intensity": 3, "raman_active": true, "kinetic_energy": "O 60%, F 17%"}, {"frequency_cm-1": 220, "symmetry": "B (⊥ b)", "relative_intensity": 1, "raman_active": true, "kinetic_energy": "O 62%, Sr 21%"}, {"frequency_cm-1": 231, "symmetry": "B (⊥ b)", "relative_intensity": 0, "raman_active": true, "kinetic_energy": "O 66%, F 16%"}, {"frequency_cm-1": 240, "symmetry": "A (∥ b)", "relative_intensity": 3, "raman_active": true, "kinetic_energy": "F 60%, O 28%"}, {"frequency_cm-1": 241, "symmetry": "B (⊥ b)", "relative_intensity": 6, "raman_active": true, "kinetic_energy": "O 45%, F 37%"}, {"frequency_cm-1": 242, "symmetry": "A (∥ b)", "relative_intensity": 0, "raman_active": true, "kinetic_energy": "O 73%"}, {"frequency_cm-1": 248, "symmetry": "A (∥ b)", "relative_intensity": 0, "raman_active": true, "kinetic_energy": "F 62%, O 29%"}, {"frequency_cm-1": 251, "symmetry": "B (⊥ b)", "relative_intensity": 4, "raman_active": true, "kinetic_energy": "O 44%, F 36%"}, {"frequency_cm-1": 260, "symmetry": "A (∥ b)", "relative_intensity": 9, "raman_active": true, "kinetic_energy": "F 51%, O 33%"}, {"frequency_cm-1": 263, "symmetry": "B (⊥ b)", "relative_intensity": 0, "raman_active": true, "kinetic_energy": "F 67%, O 25%"}, {"frequency_cm-1": 270, "symmetry": "B (⊥ b)", "relative_intensity": 0, "raman_active": true, "kinetic_energy": "O 61%, F 28%"}, {"frequency_cm-1": 276, "symmetry": "A (∥ b)", "relative_intensity": 2, "raman_active": true, "kinetic_energy": "F 57%, O 30%"}, {"frequency_cm-1": 283, "symmetry": "A (∥ b)", "relative_intensity": 0, "raman_active": true, "kinetic_energy": "O 52%, F 37%"}, {"frequency_cm-1": 285, "symmetry": "B (⊥ b)", "relative_intensity": 2, "raman_active": true, "kinetic_energy": "O 60%, F 33%"}, {"frequency_cm-1": 289, "symmetry": "B (⊥ b)", "relative_intensity": 3, "raman_active": true, "kinetic_energy": "F 60%, O 32%"}, {"frequency_cm-1": 292, "symmetry": "A (∥ b)", "relative_intensity": 0, "raman_active": true, "kinetic_energy": "O 80%"}, {"frequency_cm-1": 302, "symmetry": "A (∥ b)", "relative_intensity": 0, "raman_active": true, "kinetic_energy": "F 49%, O 42%"}, {"frequency_cm-1": 305, "symmetry": "B (⊥ b)", "relative_intensity": 0, "raman_active": true, "kinetic_energy": "F 78%, O 17%"}, {"frequency_cm-1": 315, "symmetry": "A (∥ b)", "relative_intensity": 0, "raman_active": true, "kinetic_energy": "O 80%, B 16%"}, {"frequency_cm-1": 320, "symmetry": "B (⊥ b)", "relative_intensity": 0, "raman_active": true, "kinetic_energy": "O 78%, B 19%"}, {"frequency_cm-1": 330, "symmetry": "A (∥ b)", "relative_intensity": 0, "raman_active": true, "kinetic_energy": "O 84%, B 15%"}, {"frequency_cm-1": 340, "symmetry": "B (⊥ b)", "relative_intensity": 0, "raman_active": true, "kinetic_energy": "O 84%"}, {"frequency_cm-1": 347, "symmetry": "B (⊥ b)", "relative_intensity": 0, "raman_active": true, "kinetic_energy": "O 89%"}, {"frequency_cm-1": 360, "symmetry": "A (∥ b)", "relative_intensity": 0, "raman_active": true, "kinetic_energy": "O 88%"}, {"frequency_cm-1": 379, "symmetry": "B (⊥ b)", "relative_intensity": 0, "raman_active": true, "kinetic_energy": "O 91%"}, {"frequency_cm-1": 392, "symmetry": "A (∥ b)", "relative_intensity": 0, "raman_active": true, "kinetic_energy": "O 86%"}, {"frequency_cm-1": 397, "symmetry": "B (⊥ b)", "relative_intensity": 0, "raman_active": true, "kinetic_energy": "O 81%, B 18%"}, {"frequency_cm-1": 406, "symmetry": "A (∥ b)", "relative_intensity": 0, "raman_active": true, "kinetic_energy": "O 85%"}, {"frequency_cm-1": 425, "symmetry": "B (⊥ b)", "relative_intensity": 0, "raman_active": true, "kinetic_energy": "O 85%"}, {"frequency_cm-1": 454, "symmetry": "A (∥ b)", "relative_intensity": 0, "raman_active": true, "kinetic_energy": "O 88%"}, {"frequency_cm-1": 469, "symmetry": "A (∥ b)", "relative_intensity": 0, "raman_active": true, "kinetic_energy": "O 86%"}, {"frequency_cm-1": 473, "symmetry": "B (⊥ b)", "relative_intensity": 0, "raman_active": true, "kinetic_energy": "O 90%"}, {"frequency_cm-1": 475, "symmetry": "B (⊥ b)", "relative_intensity": 0, "raman_active": true, "kinetic_energy": "O 88%"}, {"frequency_cm-1": 479, "symmetry": "A (∥ b)", "relative_intensity": 0, "raman_active": true, "kinetic_energy": "O 87%"}, {"frequency_cm-1": 490, "symmetry": "A (∥ b)", "relative_intensity": 0, "raman_active": true, "kinetic_energy": "O 81%, B 19%"}, {"frequency_cm-1": 499, "symmetry": "B (⊥ b)", "relative_intensity": 0, "raman_active": true, "kinetic_energy": "O 81%, B 18%"}, {"frequency_cm-1": 506, "symmetry": "A (∥ b)", "relative_intensity": 0, "raman_active": true, "kinetic_energy": "O 92%"}, {"frequency_cm-1": 515, "symmetry": "B (⊥ b)", "relative_intensity": 0, "raman_active": true, "kinetic_energy": "O 92%"}, {"frequency_cm-1": 524, "symmetry": "B (⊥ b)", "relative_intensity": 0, "raman_active": true, "kinetic_energy": "O 81%, B 19%"}, {"frequency_cm-1": 539, "symmetry": "A (∥ b)", "relative_intensity": 0, "raman_active": true, "kinetic_energy": "O 77%, B 23%"}, {"frequency_cm-1": 563, "symmetry": "B (⊥ b)", "relative_intensity": 3, "raman_active": true, "kinetic_energy": "O 80%, B 20%"}, {"frequency_cm-1": 584, "symmetry": "B (⊥ b)", "relative_intensity": 2, "raman_active": true, "kinetic_energy": "O 68%, B 32%"}, {"frequency_cm-1": 599, "symmetry": "A (∥ b)", "relative_intensity": 0, "raman_active": true, "kinetic_energy": "O 71%, B 29%"}, {"frequency_cm-1": 606, "symmetry": "B (⊥ b)", "relative_intensity": 0, "raman_active": true, "kinetic_energy": "O 64%, B 36%"}, {"frequency_cm-1": 624, "symmetry": "B (⊥ b)", "relative_intensity": 0, "raman_active": true, "kinetic_energy": "O 65%, B 35%"}, {"frequency_cm-1": 629, "symmetry": "A (∥ b)", "relative_intensity": 0, "raman_active": true, "kinetic_energy": "O 69%, B 31%"}, {"frequency_cm-1": 640, "symmetry": "B (⊥ b)", "relative_intensity": 2, "raman_active": true, "kinetic_energy": "O 71%, B 29%"}, {"frequency_cm-1": 642, "symmetry": "A (∥ b)", "relative_intensity": 0, "raman_active": true, "kinetic_energy": "O 78%, B 22%"}, {"frequency_cm-1": 651, "symmetry": "B (⊥ b)", "relative_intensity": 0, "raman_active": true, "kinetic_energy": "O 53%, B 47%"}, {"frequency_cm-1": 666, "symmetry": "A (∥ b)", "relative_intensity": 0, "raman_active": true, "kinetic_energy": "O 56%, B 44%"}, {"frequency_cm-1": 674, "symmetry": "A (∥ b)", "relative_intensity": 0, "raman_active": true, "kinetic_energy": "O 69%, B 31%"}, {"frequency_cm-1": 682, "symmetry": "A (∥ b)", "relative_intensity": 0, "raman_active": true, "kinetic_energy": "B 56%, O 44%"}, {"frequency_cm-1": 700, "symmetry": "B (⊥ b)", "relative_intensity": 10, "raman_active": true, "kinetic_energy": "O 57%, B 43%"}, {"frequency_cm-1": 705, "symmetry": "A (∥ b)", "relative_intensity": 3, "raman_active": true, "kinetic_energy": "O 51%, B 49%"}, {"frequency_cm-1": 709, "symmetry": "B (⊥ b)", "relative_intensity": 19, "raman_active": true, "kinetic_energy": "O 61%, B 39%"}, {"frequency_cm-1": 724, "symmetry": "B (⊥ b)", "relative_intensity": 5, "raman_active": true, "kinetic_energy": "O 76%, B 24%"}, {"frequency_cm-1": 727, "symmetry": "A (∥ b)", "relative_intensity": 3, "raman_active": true, "kinetic_energy": "O 83%, B 17%"}, {"frequency_cm-1": 734, "symmetry": "B (⊥ b)", "relative_intensity": 4, "raman_active": true, "kinetic_energy": "O 57%, B 43%"}, {"frequency_cm-1": 738, "symmetry": "A (∥ b)", "relative_intensity": 0, "raman_active": true, "kinetic_energy": "O 88%"}, {"frequency_cm-1": 760, "symmetry": "A (∥ b)", "relative_intensity": 1, "raman_active": true, "kinetic_energy": "O 50%, B 49%"}, {"frequency_cm-1": 783, "symmetry": "B (⊥ b)", "relative_intensity": 14, "raman_active": true, "kinetic_energy": "O 64%, B 36%"}, {"frequency_cm-1": 787, "symmetry": "B (⊥ b)", "relative_intensity": 3, "raman_active": true, "kinetic_energy": "O 69%, B 31%"}, {"frequency_cm-1": 801, "symmetry": "B (⊥ b)", "relative_intensity": 4, "raman_active": true, "kinetic_energy": "O 66%, B 34%"}, {"frequency_cm-1": 808, "symmetry": "A (∥ b)", "relative_intensity": 8, "raman_active": true, "kinetic_energy": "O 68%, B 32%"}, {"frequency_cm-1": 840, "symmetry": "A (∥ b)", "relative_intensity": 11, "raman_active": true, "kinetic_energy": "B 52%, O 48%", "motion": "stretches B–O"}, {"frequency_cm-1": 854, "symmetry": "A (∥ b)", "relative_intensity": 14, "raman_active": true, "kinetic_energy": "B 61%, O 38%", "motion": "stretches B–O"}, {"frequency_cm-1": 871, "symmetry": "B (⊥ b)", "relative_intensity": 21, "raman_active": true, "kinetic_energy": "B 57%, O 43%", "motion": "stretches B–O"}, {"frequency_cm-1": 883, "symmetry": "A (∥ b)", "relative_intensity": 2, "raman_active": true, "kinetic_energy": "B 50%, O 50%", "motion": "stretches B–O"}, {"frequency_cm-1": 892, "symmetry": "A (∥ b)", "relative_intensity": 14, "raman_active": true, "kinetic_energy": "B 59%, O 41%", "motion": "stretches B–O"}, {"frequency_cm-1": 893, "symmetry": "B (⊥ b)", "relative_intensity": 53, "raman_active": true, "kinetic_energy": "B 53%, O 47%", "motion": "stretches B–O"}, {"frequency_cm-1": 905, "symmetry": "B (⊥ b)", "relative_intensity": 28, "raman_active": true, "kinetic_energy": "B 54%, O 46%", "motion": "stretches B–O"}, {"frequency_cm-1": 905, "symmetry": "A (∥ b)", "relative_intensity": 42, "raman_active": true, "kinetic_energy": "O 51%, B 49%", "motion": "stretches B–O"}, {"frequency_cm-1": 910, "symmetry": "B (⊥ b)", "relative_intensity": 17, "raman_active": true, "kinetic_energy": "O 56%, B 44%", "motion": "stretches B–O"}, {"frequency_cm-1": 932, "symmetry": "B (⊥ b)", "relative_intensity": 100, "raman_active": true, "kinetic_energy": "B 56%, O 44%", "motion": "stretches B–O"}, {"frequency_cm-1": 937, "symmetry": "A (∥ b)", "relative_intensity": 15, "raman_active": true, "kinetic_energy": "B 56%, O 44%", "motion": "stretches B–O"}, {"frequency_cm-1": 953, "symmetry": "B (⊥ b)", "relative_intensity": 62, "raman_active": true, "kinetic_energy": "B 56%, O 43%", "motion": "stretches B–O"}, {"frequency_cm-1": 953, "symmetry": "A (∥ b)", "relative_intensity": 44, "raman_active": true, "kinetic_energy": "B 57%, O 43%", "motion": "stretches B–O"}, {"frequency_cm-1": 972, "symmetry": "A (∥ b)", "relative_intensity": 0, "raman_active": true, "kinetic_energy": "O 52%, B 48%", "motion": "stretches B–O"}, {"frequency_cm-1": 992, "symmetry": "B (⊥ b)", "relative_intensity": 9, "raman_active": true, "kinetic_energy": "B 61%, O 39%", "motion": "stretches B–O"}, {"frequency_cm-1": 1027, "symmetry": "B (⊥ b)", "relative_intensity": 7, "raman_active": true, "kinetic_energy": "B 72%, O 28%", "motion": "stretches B–O"}, {"frequency_cm-1": 1030, "symmetry": "A (∥ b)", "relative_intensity": 13, "raman_active": true, "kinetic_energy": "B 66%, O 34%", "motion": "stretches B–O"}, {"frequency_cm-1": 1034, "symmetry": "A (∥ b)", "relative_intensity": 21, "raman_active": true, "kinetic_energy": "O 58%, B 42%", "motion": "stretches B–O"}, {"frequency_cm-1": 1056, "symmetry": "A (∥ b)", "relative_intensity": 1, "raman_active": true, "kinetic_energy": "B 70%, O 30%", "motion": "stretches B–O"}, {"frequency_cm-1": 1067, "symmetry": "B (⊥ b)", "relative_intensity": 4, "raman_active": true, "kinetic_energy": "B 69%, O 31%", "motion": "stretches B–O"}, {"frequency_cm-1": 1071, "symmetry": "A (∥ b)", "relative_intensity": 3, "raman_active": true, "kinetic_energy": "O 50%, B 50%", "motion": "stretches B–O"}, {"frequency_cm-1": 1076, "symmetry": "B (⊥ b)", "relative_intensity": 20, "raman_active": true, "kinetic_energy": "O 58%, B 42%", "motion": "stretches B–O"}, {"frequency_cm-1": 1083, "symmetry": "B (⊥ b)", "relative_intensity": 11, "raman_active": true, "kinetic_energy": "O 56%, B 43%", "motion": "stretches B–O"}, {"frequency_cm-1": 1100, "symmetry": "A (∥ b)", "relative_intensity": 6, "raman_active": true, "kinetic_energy": "O 61%, B 39%", "motion": "stretches B–O"}, {"frequency_cm-1": 1107, "symmetry": "B (⊥ b)", "relative_intensity": 19, "raman_active": true, "kinetic_energy": "B 57%, O 43%", "motion": "stretches B–O"}, {"frequency_cm-1": 1136, "symmetry": "A (∥ b)", "relative_intensity": 0, "raman_active": true, "kinetic_energy": "B 59%, O 41%", "motion": "stretches B–O"}, {"frequency_cm-1": 1136, "symmetry": "B (⊥ b)", "relative_intensity": 10, "raman_active": true, "kinetic_energy": "B 68%, O 32%", "motion": "stretches B–O"}, {"frequency_cm-1": 1142, "symmetry": "A (∥ b)", "relative_intensity": 4, "raman_active": true, "kinetic_energy": "B 69%, O 30%", "motion": "stretches B–O"}, {"frequency_cm-1": 1156, "symmetry": "B (⊥ b)", "relative_intensity": 4, "raman_active": true, "kinetic_energy": "B 55%, O 45%", "motion": "stretches B–O"}, {"frequency_cm-1": 1336, "symmetry": "A (∥ b)", "relative_intensity": 0, "raman_active": true, "kinetic_energy": "B 74%, O 26%", "motion": "stretches B–O"}, {"frequency_cm-1": 1338, "symmetry": "B (⊥ b)", "relative_intensity": 54, "raman_active": true, "kinetic_energy": "B 76%, O 24%", "motion": "stretches B–O"}, {"frequency_cm-1": 1356, "symmetry": "A (∥ b)", "relative_intensity": 33, "raman_active": true, "kinetic_energy": "B 77%, O 23%", "motion": "stretches B–O"}, {"frequency_cm-1": 1377, "symmetry": "B (⊥ b)", "relative_intensity": 3, "raman_active": true, "kinetic_energy": "B 69%, O 31%", "motion": "stretches B–O"}, {"frequency_cm-1": 1384, "symmetry": "A (∥ b)", "relative_intensity": 48, "raman_active": true, "kinetic_energy": "B 68%, O 32%", "motion": "stretches B–O"}, {"frequency_cm-1": 1396, "symmetry": "B (⊥ b)", "relative_intensity": 27, "raman_active": true, "kinetic_energy": "B 71%, O 29%", "motion": "stretches B–O"}, {"frequency_cm-1": 1396, "symmetry": "A (∥ b)", "relative_intensity": 11, "raman_active": true, "kinetic_energy": "B 72%, O 28%", "motion": "stretches B–O"}, {"frequency_cm-1": 1446, "symmetry": "B (⊥ b)", "relative_intensity": 0, "raman_active": true, "kinetic_energy": "B 70%, O 30%", "motion": "stretches B–O"}]}, "ground_state": {"method": "r²SCAN", "program": "dft", "energy_above_hull_meV_per_atom": 0, "magnetic_order": "none"}, "notes_on_the_results": {"notes": ["The Born charges, as means over directions and each element's atoms, are 2.51 for Sr, 2.32 for B, −1.72 for O and −1.26 for F. A line's dipole needn't follow from the mean Born charges, since their principal values run from 2.01 to 2.91 for Sr, from 0.81 to 2.98 for B, from −2.83 to −0.99 for O and from −1.48 to −0.89 for F."]}, "run_times": {"this_property": ["r²SCAN DFPT Γ-point phonons, permittivity and Born charges with their ground state (44 atoms, 24 k-points, further k-points of its own for the field's response): 3.6 min on 16 vCPUs (AMD EPYC)."]}}